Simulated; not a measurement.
{"reaction": "NbF2 → NbF + F", "what": "Loss of F from niobium difluoride as a radical, in the gas", "about": "Each species is calculated as one uncharged molecule in vacuum, in its lowest form found, whatever its form in a real solid, liquid or vapour. Molecules are chosen to fill series, and some have never been made.", "series": ["Loss of F from MF2 as a radical, in the gas", "Loss of X from NbX2 as a radical, in the gas", "Loss of F from NbFₙ as a radical, in the gas"], "method": {"program": "The DFT code, in Gaussian basis sets, with all electrons and scalar relativity (X2C).", "structures": "Shapes, conformers and spins were searched with the learned potential OrbMol-v2. The lowest few of each spin were then relaxed in PBE0-D3(BJ), which also gave the harmonic vibrations. That used x2c-TZVPPall on C and H, and the energies' basis on other atoms.", "energies": "Single points on those structures, each with a search for lower electronic states, in x2c-TZVPPall (quadruple zeta from K on) with added diffuse functions, and with no counterpoise correction. Open shells are unrestricted, and so is a singlet where that lowers it. Each species has the spin that is lowest in ωB97M-V, which is the main method. ωB97M(2) is a double hybrid. Its second-order term can fail badly for a partly filled d shell, above all in the first row.", "CCSD(T)": "On restricted Hartree–Fock orbitals, in x2c-TZVPPall, plus MP2's change on going to x2c-QZVPPall with added diffuse functions. Hf to Hg instead have cc-pwCVTZ-PP and cc-pwCVQZ-PP, with core potentials. The valence is correlated, with any shells just under it, and the rest is frozen. It isn't extrapolated to a complete basis.", "thermal_terms": "An ideal gas at 1 bar, of rigid rotors with PBE0-D3(BJ)'s unscaled harmonic vibrations. The entropy of modes under about 100 cm⁻¹ is damped by Grimme's formula. Only one conformer counts, so entropies and free energies of floppy molecules are rough. All the methods share these terms, and the spin–orbit shift.", "charges_and_bond_orders": "Intrinsic charges and spin populations come from the DFT code's own form of intrinsic atomic orbitals, and bond orders are Wiberg–Mayer indices in similar orbitals.", "spin_orbit_coupling": "Its shift is that of self-consistent two-component PBE0, in a triple-zeta basis with spin–orbit core potentials on heavy atoms. A light degenerate radical has its first-order lowering instead, and a free F, Cl or Br atom has its hydride's shift plus that lowering (an atom's from the DFT code's built-in PBE atom)."}, "check_against_measurements": "This reaction counts as unchecked, as the check had too few cases like it. On 30 measured transition metals' bond enthalpies (nearly all to F, Cl or methyl, and none of them to Zr or Hf), ωB97M-V is off by a mean of 18 kJ/mol (4.8%), and passes the marks that were set beforehand.", "check_of_the_search": "Of 139 random reactions that were searched again, with 2.5 times the effort and other random starts, 0 of 263 species and 2 of 32 saddles came out over 4 kJ/mol lower. The largest fall in a barrier was 41 kJ/mol (13%). The reaction enthalpies moved by a mean of 0.1 kJ/mol (0.04%). That leaves out 1 whose repeat hadn't ended.", "products_less_reactants": {"enthalpy_at_298_K_kJ_per_mol": {"ωB97M-V": 641.3, "PBE0-D3(BJ)": 628.5, "r²SCAN-D4": 639.7, "ωB97M(2)": 652.5, "CCSD(T)": 652.1}, "agreement": "The 5 values agree on its sign. They span 24 kJ/mol, or 4% of ωB97M-V's.", "its_parts_kJ_per_mol": {"ωB97M-V electronic energy": 643.4, "spin–orbit shift": -1.9, "PBE0-D3(BJ) zero-point energy": -4.5, "heating to 298 K": 4.3}, "PBE0-D3(BJ)_entropy_at_298_K_J_per_mol_K": 121, "ωB97M-V_Gibbs_energy_at_1_bar_kJ_per_mol": {"298 K": 605, "500 K": 579, "700 K": 553}, "D3(BJ)_dispersion's_part_of_PBE0's_value_kJ_per_mol": 1.2}, "the_broken_bond_in_PBE0-D3(BJ)": {"ligand": "F", "distances_Å": {"Nb–F": 1.872}, "bond_order": 0.84, "relaxed_force_constant_N_per_m": 402, "ligand's_intrinsic_charge_e": -0.5, "ligand's_Bader_charge_e": -0.71, "electronic_energy_to_part_the_unrelaxed_fragments_kJ_per_mol": 630, "their_relaxation_afterwards_kJ_per_mol": {"the rest": 0, "the ligand": 0}}, "ceilings_on_the_rate": {"method": "A rough ceiling, as no path was searched: the equilibrium constant, times the rate at which the two products would rejoin if every collision of hard spheres 5 Å across did so, and at most kT/h. A barrier to rejoining, a change of spin or the need to line up makes the real rate lower, perhaps by powers of ten. It's the forward rate alone, in the high-pressure limit, so a small molecule at a reactor's pressure can be far slower, and a surface far faster. The rates aren't checked against measurements, and an error of 10 kJ/mol changes one 8-fold at 300 °C. The methods share their entropies, whose error can be tenfold too, and isn't in the spread.", "200 °C": {"log10_of_the_rate_per_s": {"ωB97M-V": -54.4, "PBE0-D3(BJ)": -52.9, "r²SCAN-D4": -54.2, "ωB97M(2)": -55.6, "CCSD(T)": -55.5}, "spread_across_methods_in_powers_of_ten": 2.7, "in_ωB97M-V": {"set_by": "the products' parting", "ΔH_kJ_per_mol": 643, "log10_of_the_prefactor_of_exp(−ΔH/RT)_per_s": 16.6}}, "300 °C": {"log10_of_the_rate_per_s": {"ωB97M-V": -42.0, "PBE0-D3(BJ)": -40.8, "r²SCAN-D4": -41.8, "ωB97M(2)": -43.0, "CCSD(T)": -43.0}, "spread_across_methods_in_powers_of_ten": 2.2, "in_ωB97M-V": {"set_by": "the products' parting", "ΔH_kJ_per_mol": 643, "log10_of_the_prefactor_of_exp(−ΔH/RT)_per_s": 16.6}}, "400 °C": {"log10_of_the_rate_per_s": {"ωB97M-V": -33.3, "PBE0-D3(BJ)": -32.3, "r²SCAN-D4": -33.2, "ωB97M(2)": -34.2, "CCSD(T)": -34.1}, "spread_across_methods_in_powers_of_ten": 1.9, "in_ωB97M-V": {"set_by": "the products' parting", "ΔH_kJ_per_mol": 644, "log10_of_the_prefactor_of_exp(−ΔH/RT)_per_s": 16.7}}}, "species": [{"species": "NbF2", "name": "niobium difluoride", "formula": "F2Nb", "spin": "quartet", "⟨S²⟩_in_ωB97M-V": 3.754, "spins_tried": ["doublet", "quartet"], "electronic_energies_of_other_low_spins_over_this_one_kJ_per_mol": {"broken-symmetry doublet (a mixture of spins, with ⟨S²⟩ = 1.74 in ωB97M-V)": {"ωB97M-V": 55.0, "PBE0-D3(BJ)": 60.3, "r²SCAN-D4": 48.2, "ωB97M(2)": 64.6}}, "starts_relaxed": {"by the learned potential": 18, "by DFT, until clearly higher": 6}, "in_PBE0-D3(BJ)": {"bonds_to_the_centre": [{"ligand": "F", "count": 2, "distances_Å": {"Nb–F": 1.872}, "bond_order": 0.84, "relaxed_force_constant_N_per_m": 402, "ligand's_intrinsic_charge_e": -0.5}], "angles_degrees": {"F–Nb–F": [161]}, "centre's_charge_e": {"intrinsic": 1.01, "Bader": 1.42}, "centre's_intrinsic_spin_population": 3.05, "dipole_moment_D": 0.55, "highest_filled_level_eV": -6.04, "orbital_gap_eV": 3.86, "zero_point_energy_kJ_per_mol": 8.4, "entropy_at_298_K_J_per_mol_K": 285, "strongest_harmonic_infrared_bands_[cm⁻¹,km/mol]": [[648, 10], [680, 254]], "atoms_Å": "Nb 0.000 0.000 0.000; F -1.683 0.120 0.810; F 1.431 -0.634 -1.027"}}, {"species": "NbF", "name": "niobium monofluoride", "formula": "FNb", "spin": "quintet", "⟨S²⟩_in_ωB97M-V": 6.004, "spins_tried": ["singlet", "triplet", "quintet"], "electronic_energies_of_other_low_spins_over_this_one_kJ_per_mol": {"broken-symmetry triplet (a mixture of spins, with ⟨S²⟩ = 2.54 in ωB97M-V)": {"ωB97M-V": 46.1, "PBE0-D3(BJ)": 66.2, "r²SCAN-D4": 56.7, "ωB97M(2)": 48.5}}, "starts_relaxed": {"by the learned potential": 30, "by DFT, until clearly higher": 3}, "in_PBE0-D3(BJ)": {"bonds_to_the_centre": [{"ligand": "F", "count": 1, "distances_Å": {"Nb–F": 1.873}, "bond_order": 0.91, "relaxed_force_constant_N_per_m": 397, "ligand's_intrinsic_charge_e": -0.5}], "centre's_charge_e": {"intrinsic": 0.5, "Bader": 0.7}, "centre's_intrinsic_spin_population": 3.98, "dipole_moment_D": 2.78, "highest_filled_level_eV": -5.2, "orbital_gap_eV": 2.87, "zero_point_energy_kJ_per_mol": 3.9, "entropy_at_298_K_J_per_mol_K": 248, "strongest_harmonic_infrared_bands_[cm⁻¹,km/mol]": [[654, 148]], "atoms_Å": "Nb 0.000 0.000 0.000; F -1.847 0.064 -0.303"}}, {"species": "F", "name": "fluorine atom", "formula": "F", "smiles": "[F]", "spin": "doublet", "⟨S²⟩_in_ωB97M-V": 0.752}], "run_times": ["search over shapes, conformers and spins, with the learned potential OrbMol-v2, 2 runs (2 to 3 atoms): 11 s each on 4 vCPUs (AMD EPYC).", "PBE0-D3(BJ) relaxations and vibrations, in the DFT code, 3 runs (1 to 3 atoms): 4 to 524 s each on 4 vCPUs (AMD EPYC).", "single points in four functionals, with PBE0's charges and bond orders, in the DFT code, 5 runs (1 to 3 atoms): 3 to 354 s each on 4 vCPUs (AMD EPYC).", "PBE0 single points without and with spin–orbit coupling, in the DFT code, 3 runs (2 to 3 atoms): 3 to 37 s each on 4 vCPUs (AMD EPYC).", "CCSD(T) in a triple-zeta basis, and MP2 in a quadruple-zeta one, in the DFT code, 3 runs (1 to 3 atoms): 4 to 55 s each on 4 vCPUs (AMD EPYC).", "PBE0-D3(BJ) single points of the two unrelaxed fragments, in the DFT code (2 atoms): 13 s on 4 vCPUs (AMD EPYC)."]}